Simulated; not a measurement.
{"formula": "BiTiS2", "space_group": "P3m1", "property": "orbital make-up of the electronic states", "method": {"name": "r²SCAN+rVV10, with Löwdin's projections of the states", "program": "our DFT code", "known_error": "In our tests on 61 crystals, our DFT code and VASP agreed within 0.05 eV on a centre and 1 point on a share nine times in ten, but another choice of orbitals often changes a share by 10 to 60% of itself, and typically moves a centre by 0.1 eV, or by 0.3 for an early metal's d and 0.7 for a metal's p."}, "notes": ["Our DFT code projects the states on free atoms' orbitals, made orthogonal by Löwdin's method, and our own script averages over energy, so counts and shares are approximate.", "A shell's centre is the mean energy of the middle 80% of its filled states, over all its element's atoms, and its marks are the means around their 10% and 90% points. Its count includes its share of the bonds, so a formally empty shell has one too.", "Energies are from the Fermi level, and states are counted down to −17 eV. A shell may have gaps between its marks, so its centre is a mean and needn't be a level. Weight in a distant band can pull a mark far out, and the centre too.", "Densities of states are of both spins, and are converged to about 5%, except beside narrow peaks and in dips. Those at the Fermi level are averaged over about 0.1 eV, so beside a steep edge they take in its tail.", "The rest of the states lies in shells that aren't named, such as most elements' outer s, or in no orbital, as between the atoms. Most metals' empty p shells aren't projected on, so their neighbours' counts and shares take in part of that weight.", "These states are calculated without spin–orbit coupling, which would split Bi 6p."], "caution": "The crystal's structure or ground state is in some doubt; see the notes after the results.", "structure": {"cell": {"a": 3.413, "c": 8.35}, "sites": [["Bi", "1a", 0, 0, 0], ["Ti", "1b", "1/3", "2/3", 0.4974], ["S", "1a", 0, 0, 0.3247], ["S", "1c", "2/3", "1/3", 0.6686]], "relaxed_in": "r²SCAN+rVV10", "starting_structure": "a calculated one from the Alexandria database"}, "values": {"filled_shells": {"Bi 6s": {"electrons_per_atom": 1.9, "centre_eV": -11.0, "lower_mark_eV": -13.3, "upper_mark_eV": -6.2}, "Bi 6p": {"electrons_per_atom": 2.8, "centre_eV": null, "lower_mark_eV": null, "upper_mark_eV": -0.4}, "Ti 3d": {"electrons_per_atom": 2.8, "centre_eV": -3.21, "lower_mark_eV": null, "upper_mark_eV": -0.2}, "S 3p": {"electrons_per_atom": 4.6, "centre_eV": -4.03, "lower_mark_eV": -5.8, "upper_mark_eV": -2.3}}, "states_at_the_fermi_level_per_eV_per_atom": 0.63, "mean_states_per_eV_per_atom_in_ranges_from_the_fermi_level": {"−1.5 to 0 eV": 0.3, "−0.3 to 0 eV": 0.62, "0 to 0.3 eV": 0.52, "0 to 1.5 eV": 0.79}, "shares_at_the_fermi_level_percent": {"Ti 3d": 58, "Bi 6p": 26, "S 3p": 10, "Bi 6s": 1, "the rest": 5}, "states_at_the_fermi_level_per_eV_per_atom_of_its_element": {"Bi 6s": 0.028, "Bi 6p": 0.65, "Ti 3d": 1.46, "S 3p": 0.13}}, "ground_state": {"method": "r²SCAN+rVV10", "program": "our DFT code", "energy_above_hull_meV_per_atom": 48, "magnetic_order": "none"}, "notes_on_the_results": {"notes": ["Part of Bi 6p lies far down, among the s bands, which pull its lower mark down to −8.9 eV, and can pull its centre too, which comes out at −3.23 eV, so neither is given as a value.", "Part of Ti 3d lies far down, among the s bands, which pull its lower mark down to −8.2 eV, so that isn't given as a value.", "Within 1.5 eV of the Fermi level the density of states, per eV and atom and averaged over about 0.1 eV, is highest (1.24) at +1.35 eV. Within 1.5 eV of the Fermi level it is lowest (0.12) at −0.90 eV.", "The remaining notes are on the crystal's structure and ground state.", "Another structure of this formula, one from Alexandria in space group R-3m, lies 25 meV per atom below the crystal."]}, "run_times": {"this_property": ["Our DFT code, r²SCAN+rVV10 single point with density of states (4 atoms, 720 k-points, 3,872-point k-mesh for the density of states): 22 s on 16 vCPUs (Intel Xeon)."]}}